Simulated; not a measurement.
{"formula": "ZnRhF6", "space_group": "R-3", "property": "orbital make-up of the electronic states", "method": {"name": "r²SCAN, with Löwdin's projections of the states", "program": "our DFT code", "known_error": "In our tests on 61 crystals, our DFT code and VASP agreed within 0.05 eV on a centre and 1 point on a share nine times in ten, but another choice of orbitals often changes a share by 10 to 60% of itself, and typically moves a centre by 0.1 eV, or by 0.3 for an early metal's d and 0.7 for a metal's p."}, "notes": ["Our DFT code projects the states on free atoms' orbitals, made orthogonal by Löwdin's method, and our own script averages over energy, so counts and shares are approximate.", "A shell's centre is the mean energy of the middle 80% of its filled states, over all its element's atoms, and its marks are the means around their 10% and 90% points. Its count includes its share of the bonds, so a formally empty shell has one too.", "What a shell has below the lowest energy that is counted, as in the 2s bands of N, O and F, is left out, so its count can be short.", "In our tests against measurement (in arXiv:1505.05245 and arXiv:2007.11150), r²SCAN put the d states of Zn and Cd 1.6 to 3.2 eV too high.", "Energies are from the valence-band top, and states are counted down to −12 eV, or −17 for Zn 3d. A shell may have gaps between its marks, so its centre is a mean and needn't be a level. Weight in a distant band can pull a mark far out, and the centre too.", "The shares of the highest filled and the lowest empty state are means over any states that are degenerate with them. Those within 0.3 eV can differ, since a flatter band nearby can outweigh that state.", "The rest of the states lies in shells that aren't named, such as most elements' outer s, or in no orbital, as between the atoms. Most metals' empty p shells aren't projected on, so their neighbours' counts and shares take in part of that weight.", "The remaining notes are on the crystal's structure and ground state.", "r²SCAN can choose the wrong magnetic order, or give one to a crystal that really has none."], "caution": "The crystal's structure or ground state is in some doubt; see the notes after the results.", "values": {"filled_shells": {"Zn 3d": {"electrons_per_atom": 9.9, "centre_eV": -4.04, "lower_mark_eV": -5.8, "upper_mark_eV": -2.1}, "Rh 4d": {"electrons_per_atom": 6.6, "centre_eV": -3.23, "lower_mark_eV": -6.8, "upper_mark_eV": -0.2}, "F 2p": {"electrons_per_atom": 5.6, "centre_eV": -3.86, "lower_mark_eV": -6.3, "upper_mark_eV": -1.8}}, "shares_within_0.3_eV_of_the_valence_band_top_percent": {"Rh 4d": 60, "F 2p": 36, "Zn 3d": 2, "the rest": 2}, "shares_within_0.3_eV_of_the_conduction_band_bottom_percent": {"Rh 4d": 67, "F 2p": 31, "the rest": 1}, "shares_of_the_highest_filled_state_percent": {"Rh 4d": 58, "F 2p": 37, "Zn 3d": 3, "the rest": 1}, "shares_of_the_lowest_empty_state_percent": {"Rh 4d": 70, "F 2p": 27, "Zn 3d": 1, "the rest": 2}, "other_spins_edge_below_the_valence_band_top_eV": 0.29, "other_spins_edge_above_the_conduction_band_bottom_eV": 1.95, "top_and_bottom_have_opposite_spins": false}, "structure": {"cell": {"a": 4.979, "c": 13.661}, "sites": [["Zn", "3a", 0, 0, 0], ["Rh", "3b", 0, 0, 0.5], ["F", "18f", 0.0118, 0.3629, 0.2486]], "relaxed_in": "r²SCAN", "starting_structure": "a calculated one from the Materials Project"}, "ground_state": {"method": "r²SCAN", "program": "our DFT code", "energy_above_hull_meV_per_atom": 0, "magnetic_order": "ferromagnetic", "kind_of_order_is_decided_in_this_method": false}, "notes_on_the_results": {"notes": ["The remaining notes are on the crystal's structure and ground state.", "The magnetic order is undecided, since the lowest states are too close to rank with confidence.", "The gap depends on the order: in r²SCAN and on the same k-points, another state, with opposed spins and no net moment, has a gap that is 0.06 eV wider.", "Without a U, the gap in r²SCAN of a compound with moments on an open d shell can be several times too narrow.", "The ground state leaves out spin–orbit coupling, which is strong on Rh, and can change or remove the moments, and with them the order and any gap."]}, "run_times": {"this_property": ["Our DFT code, r²SCAN single point with density of states (8 atoms, 7×7×7 k-mesh, 14×14×14 k-mesh for the density of states, spin-polarised): 29 s on 16 vCPUs (Intel Xeon)."]}}